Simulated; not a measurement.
{"formula": "GaPO2S2", "space_group": "C2", "property": "elastic stiffness", "method": {"name": "r²SCAN, from the stresses under strains of about 1% with the atoms relaxed, at 0 K", "program": "dft", "known_error": "In our tests of r²SCAN on semiconductors and insulators without moments, the bulk modulus was typically 6% from the measured one (167 crystals), and the shear modulus 4%, mostly too high (57)."}, "notes": ["The constants are the independent ones, in Voigt's notation, with x along a and y in the plane of a and b.", "The first three moduli are a polycrystal's, as Hill's means of Reuss's and Voigt's bounds, and they give the sound speeds and the Debye temperature. The hydrostatic bulk modulus is a single crystal's, in the limit of zero pressure. The minimum conductivity is Cahill's estimate of what vibrations alone would carry in the same solid fully disordered, at high temperature, and isn't the crystal's.", "An elastically stable crystal can still have unstable vibrations.", "The remaining notes are on the crystal's structure and ground state.", "The gap in r²SCAN is typically 20 to 30% too narrow, by our tests."], "structure": {"cell": {"a": 7.231, "b": 8.285, "c": 4.821, "beta": 128.29}, "sites": [["Ga", "2a", 0, 0, 0], ["P", "2b", 0, 0.2369, 0.5], ["O", "4c", 0.1255, 0.1356, 0.8394], ["S", "4c", 0.2332, 0.3713, 0.49]], "relaxed_in": "r²SCAN", "starting_structure": "a calculated one from the Open Quantum Materials Database"}, "values": {"bulk_modulus_GPa": 31.6, "shear_modulus_GPa": 22.3, "young_modulus_GPa": 54.2, "poisson_ratio": 0.21, "elastically_stable": true, "elastic_constants_GPa": {"C11": 50.0, "C12": 34.0, "C13": 7.8, "C22": 66.4, "C23": 20.6, "C33": 59.9, "C44": 26.4, "C55": 23.5, "C66": 33.2, "C15": -4.0, "C25": -0.6, "C35": -6.7, "C46": -0.6}, "density_g_per_cm3": 2.88, "hydrostatic_bulk_modulus_GPa": 29.8, "bulk_modulus_bounds_GPa": [29.8, 33.5], "shear_modulus_bounds_GPa": [20.5, 24.2], "universal_anisotropy_index": 1.0, "bulk_over_shear_modulus": 1.42, "young_moduli_along_x_y_z_GPa": [31.7, 38.7, 51.3], "linear_compressibilities_along_x_y_z_per_TPa": [17.0, 1.87, 14.6], "longitudinal_sound_speed_km_per_s": 4.62, "transverse_sound_speed_km_per_s": 2.78, "mean_sound_speed_km_per_s": 3.08, "debye_temperature_K": 344, "minimum_lattice_thermal_conductivity_W_per_m_K": 0.8}, "ground_state": {"method": "r²SCAN", "program": "dft", "energy_above_hull_meV_per_atom": 77, "magnetic_order": "none"}, "run_times": {"this_property": ["r²SCAN relaxation in a fixed cell for the elastic constants, 5 runs (6 atoms, 150 k-points): from 16 s (2 steps) to 30 s (6 steps) on 4 vCPUs (AMD EPYC), summing to 2.2 min.", "r²SCAN relaxation in a fixed cell for the elastic constants, 4 runs (6 atoms, 150 k-points): from 11 s (7 steps) to 12 s (6 steps) on 16 vCPUs (AMD EPYC), summing to 45 s.", "Together these used 21 vCPU-minutes."]}}